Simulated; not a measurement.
{"series": "ZnCl2* → ZnCl* + Cl*, on the clean faces of conductors", "what_changes": "the face", "about": "These values are gathered from the members' own records, and the series may have further members that aren't given here. A pair of members is compared in the methods that have both. The methods disagree on it if two put it in opposite orders, each by more than any stated margin, and it's otherwise too close to tell if one is within that margin. Signs are counted likewise. A percentage is null where the mean size is within the margin. Agreement between methods doesn't show that they're right.", "quantities": [{"quantity": "the reaction's energy, in eV", "methods_and_checks": ["Plane-wave PAW DFT. rev-vdW-DF2 made the structures and vibrations, from starts that learned potentials proposed, and r²SCAN+rVV10, optB88-vdW and RPBE are single points on those structures. optB88-vdW is close kin to rev-vdW-DF2, so their agreement shows little, and RPBE has no dispersion, so it binds large fragments too weakly. A star marks what is adsorbed. Each fragment is alone in its cell on a clean face, where a film that grows is crowded and rough. Energies are electronic, with no zero-point energy unless they say so. Against 9 binding energies of H, O and small molecules on Ru, Rh and Ir, derived from measurements, the mean absolute error was 0.33 eV (29% of the mean size) in rev-vdW-DF2, 0.49 (43%) in r²SCAN+rVV10, 0.33 (29%) in optB88-vdW and 0.29 (25%) in RPBE. In rev-vdW-DF2, all of them were too strong. RPBE's error is mostly that of NH₃ and two alkanes, which it binds too weakly or not at all. In rev-vdW-DF2, 7 differences between them of over 0.2 eV (0.61 on average) were 25% off, and 100% had the right sign. So rev-vdW-DF2 missed our pass mark (0.2 eV and 25%, with differences under 50% off and 85% right in sign). Trends between faces are barely tested. No measured case had a halogen, a precursor or a large ligand, or was on Mo or a compound. In all 26 whole reactions that were checked against tabulated enthalpies (of metal halides, carbonyls and RuO₄), all four methods put the way from the gaseous precursor to the film too far uphill, by a mean 1.6 to 1.9 eV a molecule (47% to 57% of the mean size). Their spread doesn't show this error, and how it's shared among the steps is unknown."], "members": [{"member": "Co(0001)", "rev-vdW-DF2": -0.66, "r²SCAN+rVV10": -0.77, "optB88-vdW": -0.61, "RPBE": -0.8}, {"member": "Cu(111)", "rev-vdW-DF2": -0.3, "r²SCAN+rVV10": -0.33, "optB88-vdW": -0.26, "RPBE": -0.49}, {"member": "Ir(111)", "rev-vdW-DF2": -0.16, "r²SCAN+rVV10": -0.12, "optB88-vdW": -0.1, "RPBE": -0.34}, {"member": "Ni(111)", "rev-vdW-DF2": -0.47, "r²SCAN+rVV10": -0.48, "optB88-vdW": -0.41, "RPBE": -0.67}, {"member": "Rh(111)", "rev-vdW-DF2": -0.35, "r²SCAN+rVV10": -0.31, "optB88-vdW": -0.29, "RPBE": -0.49}, {"member": "Ru(0001)", "rev-vdW-DF2": -0.67, "r²SCAN+rVV10": -0.66, "optB88-vdW": -0.61, "RPBE": -0.86}, {"member": "W(110)", "rev-vdW-DF2": -0.85, "r²SCAN+rVV10": -0.86, "optB88-vdW": -0.8, "RPBE": -0.68}], "agreement": {"margin": 0.05, "all methods but RPBE": {"on_each_member's_sign": {"agree": 7, "disagree": 0}, "on_each_pair's_order": {"agree": 19, "disagree": 0, "too_close_to_tell": 2}}, "all methods": {"on_each_member's_sign": {"agree": 7, "disagree": 0}, "on_each_pair's_order": {"agree": 16, "disagree": 3, "too_close_to_tell": 2}}, "r²SCAN+rVV10 against rev-vdW-DF2": {"on_each_member's_sign": {"agree": 7, "disagree": 0}, "on_each_pair's_order": {"agree": 19, "disagree": 0, "too_close_to_tell": 2}, "mean_difference": -0.01, "mean_absolute_difference_as_percent_of_the_mean_size": 7.2, "mean_absolute_difference_in_changes_between_members_as_percent_of_their_mean_size": 19.6}, "optB88-vdW against rev-vdW-DF2": {"on_each_member's_sign": {"agree": 7, "disagree": 0}, "on_each_pair's_order": {"agree": 19, "disagree": 0, "too_close_to_tell": 2}, "mean_difference": 0.0543, "mean_absolute_difference_as_percent_of_the_mean_size": 11.0, "mean_absolute_difference_in_changes_between_members_as_percent_of_their_mean_size": 2.9}, "RPBE against rev-vdW-DF2": {"on_each_member's_sign": {"agree": 7, "disagree": 0}, "on_each_pair's_order": {"agree": 16, "disagree": 2, "too_close_to_tell": 3}, "mean_difference": -0.124, "mean_absolute_difference_as_percent_of_the_mean_size": 35.0, "mean_absolute_difference_in_changes_between_members_as_percent_of_their_mean_size": 40.4}}}, {"quantity": "the barrier, as the rise from the reactants to the highest of them, the top and the products, in eV", "methods_and_checks": ["Plane-wave PAW DFT. rev-vdW-DF2 made the structures and vibrations, from starts that learned potentials proposed, and r²SCAN+rVV10, optB88-vdW and RPBE are single points on those structures. optB88-vdW is close kin to rev-vdW-DF2, so their agreement shows little, and RPBE has no dispersion, so it binds large fragments too weakly. A star marks what is adsorbed. Each fragment is alone in its cell on a clean face, where a film that grows is crowded and rough. Energies are electronic, with no zero-point energy unless they say so. Against 15 barriers of small molecules on Ru, Rh, Ir and NiAl, derived from measurements (three are those of functionals that match molecular beams, one of them RPBE), the mean absolute error was 0.41 eV (46% of the mean size) in rev-vdW-DF2, 0.50 (55%) in r²SCAN+rVV10, 0.35 (39%) in optB88-vdW and 0.16 (18%) in RPBE. On average rev-vdW-DF2 put the 7 from the gas 0.56 eV (77%) too low, the 5 splittings on the surface 0.29 eV (31%) too low and the 3 recombinations 0.28 eV (22%) too high. In rev-vdW-DF2, 29 differences between them of over 0.2 eV (0.87 on average) were 58% off, and 86% had the right sign. So rev-vdW-DF2 missed our pass mark (0.2 eV and 25%, with differences under 50% off and 85% right in sign). RPBE met it. Trends between faces are barely tested. No measured case had a halogen, a precursor or a large ligand, or was on Mo or a silicide. In all 26 whole reactions that were checked against tabulated enthalpies (of metal halides, carbonyls and RuO₄), all four methods put the way from the gaseous precursor to the film too far uphill, by a mean 1.6 to 1.9 eV a molecule (47% to 57% of the mean size). Their spread doesn't show this error, and how it's shared among the steps is unknown."]}]}